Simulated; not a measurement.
{"film": "amorphous InGaZnO₄ (cooled at 3 K/ps)", "defect": "one H in an oxygen vacancy", "method": "Plane-wave PAW DFT in VASP 6.6.1, with the potentials In_d, Ga_d_GW, Zn, O and H, at 450 eV, in a periodic amorphous cell of about 72 metal atoms, made self-consistent at the one k-point (¼, ¼, ¼). Each run begins with a rough one in PBEsol, which in a charged cell gives a BRMIX warning, as it starts from neutral atoms. Every run is a single point at a structure that r²SCAN relaxed in our DFT code, in a cell that a learned potential had quenched. A defect's structure is a minimum from a search about one site. It needn't be the lowest there, nor its charge the stable one. The cell has one defect for about 100 O, and a uniform background cancels any charge. Its O are matched to the perfect film's by the least movement, which also names any vacant site, and a distance from the defect is from the nearest of that site and its H. r²SCAN and LAK are meta-GGAs, and HSE06 is a screened hybrid. A quadrupole coupling, as NMR sees it, is C_Q = eQV_zz/h, where V_zz is the largest principal value in size of the electric field gradient at the nucleus, with the atoms at rest and no spin. η is that tensor's asymmetry, from 0 to 1, and near 1 the sign of C_Q means little. Q is 2.85783 for ²H, −25.58 for ¹⁷O, 772 for ¹¹⁵In, 107 for ⁷¹Ga and 122 for ⁶⁷Zn, in mb (Pyykkö, Mol. Phys. 116, 1328, 2018), the last good to 8%. The cores are frozen, so their polarisation is left out. The atoms described are any H, any hydroxyl's O, the nearest metal to any H on metal and, where electrons are trapped, the nearby metal or pair of metals whose spheres gain most s electrons in r²SCAN. Beside an H, those must also match the metals that hold the electrons in our DFT code. If that leaves no O or no metal, the most changed one is added, which is that within 4 Å whose 1s level the defect moves most, up or down. In, Ga and Zn count as bonded to O within 2.65, 2.35 and 2.5 Å, and to H within 2.45, 2.2 and 2.25, and H to O within 1.3.", "film's_making": "The film is modelled by 8 cubic, periodic and stoichiometric cells of 168 atoms, with no surface and no hydrogen of their own. A learned potential cooled each from a melt, at 3 K/ps from 1,900 to 700 K, at no pressure. r²SCAN relaxed the cells to zero pressure, though a cube keeps a shear stress of about 1 GPa, and aged them: it put a vacancy (neutral, and +2) or a proton at each O, or a hydride beside each metal atom, relaxed, undid that and relaxed again, and kept any form that was over 0.04 eV lower with no O–O or metal–metal bond. A wider search can still find lower ones. A sputtered or ALD film isn't made so, and its structure may differ.", "known_errors": "Against PySCF's r²SCAN with all electrons in 11 small molecules, the gradients at In, Ga and Zn were on average 10 to 12% too small with the usual potentials, and 2 to 4% with semicore ones, which free the next s and p shells. With either they were about 4% too small at O, and 3% too large at H. In four cells of amorphous InGaZnO₄, semicore potentials raised In's by 10%, Ga's by 9% and Zn's by 4%. No value here is corrected for that. In five defects' cells with the usual potentials, a cutoff of 600 eV or four k-points moved an element's in r²SCAN by under 1% on average. No larger cell was tried, and no second code has repeated a film.", "lab_check": "Against seven measured couplings of Zn, Ga and O in crystalline oxides and hydroxides, r²SCAN's median miss was 20%, which misses our bar of 15%, LAK's 20% and HSE06's 18%. r²SCAN's were 20 to 26% too small at three Ga, 43% at the one Zn, and up to 17% too large at three O. With semicore potentials, which we tried afterwards, its median miss was 18%. We found none at In or H, or in a film.", "series": "Quadrupole couplings: single H atoms in oxygen vacancies in amorphous InGaZnO₄ (cooled at 3 K/ps)", "cell": {"name": "cell 7, site 114", "atoms_with_no_defect": "In24 Ga24 Zn24 O96", "side_Å": 12.9, "film's_density_g/cm³": 5.88}, "charge": "+1", "hydrogen_is": "H on metal", "metals_about_the_vacant_site_in_the_perfect_film": "In3Zn", "atoms_within_4_Å_of_the_defect_or_described_below,_by_their_numbers_in_this_cell,_xyz_in_Å": "the vacant site: -0.26 -0.08 -0.26; H 167: 0.00 0.00 0.00; In 19: -0.81 0.63 1.66; In 4: 1.53 -0.49 -1.23; O 153: 0.24 0.55 -2.56; In 16: -1.27 1.78 -1.65; O 101: -2.05 1.63 0.30; O 135: 1.02 -2.35 0.00; Zn 51: -0.91 -2.60 0.28; Ga 36: 2.14 1.05 1.36; O 132: 1.06 -0.34 2.52; O 82: 2.24 1.57 -0.52; O 154: 0.66 2.21 1.63; O 126: -1.63 -1.50 1.79; O 130: 2.91 -0.63 0.75; Ga 43: 1.84 -1.94 1.69; O 115: -3.33 -0.73 -0.74; O 124: -1.83 -3.15 -1.28; O 163: 1.60 -2.26 -2.52; Zn 57: -3.48 -1.25 1.09; O 119: -0.23 3.58 -1.60", "nuclei": [{"nucleus": "²H of atom 167", "is": "an H on metal", "neighbours_(and_how_many_O_each_metal_has)": "In at 1.95 Å (5 O), In at 2.02 Å (6 O); nearest O at 2.57 and 2.63 Å", "C_Q_MHz": {"r²SCAN": 0.049, "LAK": 0.051, "HSE06": 0.051}, "η": {"r²SCAN": 0.11, "LAK": 0.11, "HSE06": 0.1}}, {"nucleus": "¹⁷O of atom 153", "is": "the most changed O within 4 Å", "neighbours_(and_how_many_O_each_metal_has)": "Ga at 1.88 Å (4 O), In at 2.13 Å (6 O), In at 2.15 Å (5 O)", "from_the_defect_Å": 2.44, "in_the_perfect_film": "Ga at 1.84 Å (4 O), In at 2.14 Å (7 O), In at 2.18 Å (5 O)", "moved_from_there_Å": 0.3, "in_the_perfect_film_in_r²SCAN": {"C_Q_MHz": 4.15, "η": 0.66}, "C_Q_MHz": {"r²SCAN": 5.31, "LAK": 4.87, "HSE06": 5.62}, "η": {"r²SCAN": 0.6, "LAK": 0.66, "HSE06": 0.57}}, {"nucleus": "¹¹⁵In of atom 19", "is": "the nearest metal to an H on metal", "neighbours": "O at 2.06, 2.10, 2.16, 2.28 and 2.29 Å; H at 1.95 Å; nearest metal Ga at 2.99 Å", "from_the_defect_Å": 1.95, "in_the_perfect_film": "O at 2.07, 2.10, 2.14, 2.17, 2.27 and 2.30 Å; nearest metal Ga at 3.03 Å", "moved_from_there_Å": 0.08, "in_the_perfect_film_in_r²SCAN": {"C_Q_MHz": -152, "η": 0.46}, "C_Q_MHz": {"r²SCAN": -166, "LAK": -166, "HSE06": -174}, "η": {"r²SCAN": 0.73, "LAK": 0.72, "HSE06": 0.72}}], "other_atoms_within_4_Å": {"columns": "the atom (and its neighbours), its distance from the defect in Å, C_Q in MHz in the perfect film in r²SCAN, the same here in r²SCAN, LAK and HSE06, and η here in r²SCAN", "rows": ["In 4 (6 O and 1 H, was 7 O) 2.02 -128 -73 -72 -77 0.31", "In 16 (5 O) 2.53 94 215 213 223 0.12", "O 101 (In2Ga) 2.54 4.60 5.49 5.10 5.75 0.32", "O 135 (InGa2Zn) 2.57 2.91 2.03 2.02 1.97 0.55", "Zn 51 (4 O) 2.66 -23.7 21.6 22.1 22.0 0.66", "Ga 36 (5 O) 2.74 19.5 20.9 21.0 21.4 0.23", "O 132 (InGa3) 2.76 2.71 2.65 2.54 2.73 0.43", "O 82 (In2GaZn) 2.78 -1.87 -1.84 -1.80 -1.81 0.32", "O 154 (InGa2) 2.82 5.59 5.70 5.37 5.91 0.65", "O 126 (InGaZn2) 2.84 -2.94 2.46 2.35 2.51 0.92", "O 130 (InGa2Zn) 3.07 -2.65 -2.48 -2.40 -2.53 0.83", "Ga 43 (5 O) 3.17 -14.8 -16.1 -16.0 -16.6 0.72", "O 115 (InGaZn) 3.18 4.38 4.47 4.12 4.64 0.34", "O 124 (GaZn2) 3.60 5.23 5.07 4.70 5.25 0.48", "O 163 (InGa3) 3.65 -2.83 -2.71 -2.54 -2.87 0.27", "Zn 57 (4 O) 3.69 16.9 18.4 18.8 18.7 0.63", "O 119 (InZn3) 3.90 -2.11 -1.90 -1.77 -2.04 0.39"]}, "run_times": ["r²SCAN ground state, with core levels and field gradients, in VASP, 2 runs (168 atoms): 1,044 to 1,186 s each on 16 vCPUs (Intel Xeon).", "LAK ground state, with core levels and field gradients, in VASP (168 atoms): 883 s on 16 vCPUs (AMD EPYC).", "HSE06 ground state, with core levels and field gradients, in VASP (168 atoms): 3,231 s on 16 vCPUs (Intel Xeon)."]}